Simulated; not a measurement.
{"formula": "ScNi", "space_group": "Pm-3m", "property": "relaxed structure and ground state", "method": {"name": "rev-vdW-DF2", "program": "VASP 6.6.1", "in_general": "The crystal is relaxed with density functional theory in VASP, a plane-wave PAW code, using rev-vdW-DF2, a nonlocal van der Waals functional, with spin. DFT starts from a learned potential's guess (PET-MAD or PET-OMat) where that lies near the starting structure, and from the starting structure too where the guess goes far. A few collinear magnetic orders are tried wherever a moment survives, and the relaxation keeps the starting symmetry unless such an order lowers it. All this is at 0 K, for perfectly ordered crystals, without zero-point energy, spin–orbit coupling or a Hubbard U. VASP gives the energies, forces and stresses, and our own optimiser moves the atoms and the cell, with the stress corrected for the finite cutoff."}, "values": {"volume_Å3_per_atom": 15.5, "density_g_per_cm3": 5.55, "formation_energy_eV_per_atom": -0.55, "band_gap_eV": 0.0, "magnetic_order": "none"}, "structure": {"cell": {"a": 3.142}, "sites": [["Sc", "1a", 0, 0, 0], ["Ni", "1b", 0.5, 0.5, 0.5]], "relaxed_in": "rev-vdW-DF2", "starting_structure": "a measured one from the Crystallography Open Database", "before_relaxation": {"space_group": "Pm-3m", "cell": {"a": 3.171}, "sites": [["Sc", "1a", 0, 0, 0], ["Ni", "1b", 0.5, 0.5, 0.5]]}}, "measured": ["Measured at an unlisted temperature: a = 3.171 Å (Transactions of the Metallurgical Society of AIME 224, 1082, 1962; COD 1523178). The relaxed volume is 2.7% smaller."], "notes_on_the_results": {"notes": ["Relaxed ScNi: space group Pm-3m, 2 atoms in the primitive cell, 15.50 Å³ per atom, 5.55 g/cm³", "Neighbours: Sc has 8 Ni at 2.72 Å and 6 Sc at 3.14 Å. Ni has 8 Sc at 2.72 Å and 6 Ni at 3.14 Å.", "Formation energy: −0.550 eV per atom, from hcp Sc (space group P6_3/mmc) and ferromagnetic fcc Ni (space group Fm-3m).", "Magnetism: no moments. No lower state came from starting with parallel or opposed spins.", "Band gap (rev-vdW-DF2): none, so it is a metal. The density of states at the Fermi level, averaged over about 0.1 eV, is 0.68 per eV per atom."]}, "run_times": {"this_calculation": ["VASP, rev-vdW-DF2 single point, 14 runs (light settings): from 14 s (2 atoms, 1,372 k-points) to 2.2 min (4 atoms, 686 k-points, spin-polarised) on 16 vCPUs, summing to 12 min.", "The learned potential PET-OMat, finite-difference Hessian to precondition DFT's relaxation, 2 runs (2 atoms): 7 to 11 s each on 4 vCPUs (AMD EPYC).", "VASP, rev-vdW-DF2 relaxation, 2 runs (2 atoms): 51 s (1,458 k-points, 2 steps) and 78 s (3,456 k-points, 3 steps) on 16 vCPUs.", "VASP, rev-vdW-DF2 single point with band energies (2 atoms, 1,372 k-points, bands at 140 k-points): 21 s on 16 vCPUs (AMD EPYC).", "Together these used 3.8 vCPU-hours."]}}